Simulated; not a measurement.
{"formula": "Ba3VAsO8", "space_group": "R-3m", "property": "random alloy", "of": {"alloy": "Ba3(V1-xAsx)2O8", "x": 0.5}, "method": {"name": "r²SCAN on a special quasirandom cell of 130 atoms, at 0 K and without the entropy of mixing; the gap is HSE06's without spin–orbit coupling, self-consistent on one k-point, plus what a dense mesh adds in the end members, and with degenerate band edges averaged", "program": "The DFT code, and icet 4.0 for the arrangement"}, "notes": ["In our tests two codes' mixing energies differed by up to 1.3 meV per atom, which here would be 0.03 eV in the interaction parameter.", "The distances are means over each shared site's 4 nearest atoms.", "Coordinates of k are in the reciprocal axes of the conventional cell."], "caution": "Some of these results are doubtful; see the notes after them.", "values": {"band_gap_eV": 5.57, "band_gap_with_spin_orbit_eV": 5.56, "gap_type": null, "bowing_at_this_x_eV": null, "end_members_gaps_in_this_structure_eV": {"Ba3V2O8": 5.38, "Ba3(AsO4)2": 6.28}, "mixing_energy_meV_per_atom": -0.6, "interaction_parameter_eV_per_shared_site": -0.016, "formation_energy_eV_per_atom": -2.835, "density_g_per_cm3": 5.37, "volume_Å3_per_atom": 15.85, "volume_above_vegards_law_percent": 0.0, "mean_nearest_neighbour_distances_Å": {"V–O": 1.71, "As–O": 1.69}}, "structure": {"cell": {"a": 5.786, "c": 21.319}, "sites": [["Ba", "3a", 0, 0, 0], ["Ba", "6c", 0, 0, 0.2057], [{"V": 0.5, "As": 0.5}, "6c", 0, 0, 0.4071], ["O", "6c", 0, 0, 0.3278], ["O", "18h", 0.1603, 0.8397, 0.5659]], "relaxed_in": "r²SCAN", "starting_structure": "one between the relaxed Ba3V2O8 and Ba3(AsO4)2, both begun in the structure of Ba3V2O8, which is a measured one from the Crystallography Open Database"}, "ground_state": {"method": "r²SCAN", "program": "dft", "energy_above_hull_meV_per_atom": 0}, "notes_on_the_results": {"notes": ["The conduction bottom has only 39% of its weight at zone-boundary point k = (0.5, 0, 0.5), unlike an end member's, so the gap counts as neither direct nor indirect. It may be narrower in a larger cell.", "The bowing has no value, since a band edge is unlike the end members'. Taken as they stand, the gaps would give 3.35 eV.", "That figure is of the gap from zone-boundary point k = (0, 0, 1.5) to zone-boundary point k = (0.5, 0, 0.5), which is 5.38 eV in Ba3V2O8 and 7.43 in Ba3(AsO4)2.", "The structure is the supercell's average, in Ba3V2O8's symmetry, and the atoms lie up to 0.04 Å from its sites. A learned potential took the relaxation's first steps, and DFT finished it.", "The formation energy is relative to bcc Ba, black As (not its usual form), bcc V and O₂ molecules."], "on_the_method": {"known_error": "In our tests on 35 oxides of early transition metals to which it gave over 4 eV, HSE06's gap was always wider than the measured one, mostly an edge of absorption, by 1.0 eV on average."}}, "run_times": {"this_property": ["r²SCAN single point, 6 runs (13 atoms): from 4 s (196 k-points) to 13 s (80 k-points) on 4 vCPUs, summing to 64 s.", "r²SCAN relaxation, 2 runs (13 atoms): 13 s (4×4×4 k-mesh, 5 steps) and 17 s (50 k-points, 6 steps) on 4 vCPUs.", "r²SCAN relaxation (130 atoms, 2×2×2 k-mesh, 4 steps): 2.4 min on 16 vCPUs (AMD EPYC).", "r²SCAN single point with band energies, 8 runs (13 atoms): from 6 s (10 k-points, bands at 4 k-points) to 29 s (4×4×4 k-mesh, bands at 48 k-points) on 4 vCPUs, summing to 2.0 min.", "r²SCAN single point with band energies (130 atoms, 1 k-point, bands at 8 k-points): 63 s on 16 vCPUs (AMD EPYC).", "The learned potential PET-MAD, first guess at the structure, which DFT may not use (13 atoms): 11 s on 4 vCPUs (Intel Xeon).", "The learned potential PET-MAD, relaxations of the shaken end members, with the choice of their supercell (130 atoms): 42 s on 4 vCPUs (Intel Xeon).", "HSE06 single point with band energies, 4 runs (13 atoms, bands at 4 k-points): from 12 s (25 k-points) to 34 s (10 k-points) on 16 vCPUs (AMD EPYC), summing to 95 s.", "icet and the learned potential PET-MAD, search for a special quasirandom structure, and its relaxation to start DFT from (130 atoms): 45 s on 4 vCPUs (AMD EPYC).", "r²SCAN+SOC single point with band energies, 2 runs (13 atoms, 10 k-points, bands at 4 k-points): 15 to 16 s each on 4 vCPUs (AMD EPYC).", "HSE06 single point with unfolded bands (130 atoms, 1 k-point, bands at 4 k-points): 31 min on 32 vCPUs (AMD EPYC).", "Together these used 18 vCPU-hours.", "Its runs, timed or not, include those on its pure end members."]}}